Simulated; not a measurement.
{"formula": "K3Sr2MoO6", "space_group": "C2/m", "property": "refractive index and optical absorption", "method": {"name": "r²SCAN+U by independent particles, moved to HSE06's gap, without excitons, local fields, phonons or spin–orbit coupling", "program": "dft", "known_error": "We have no test on magnets, and in our tests on 54 other crystals with direct gaps over 1.2 eV, it missed the refractive index measured below the gap by 3% on average."}, "notes": ["In a magnet one shift for all transitions is crude, and those within an ion's own shell, which colour many such crystals, are missing.", "The onsets share the error of HSE06's gap. In our one test on a magnet of a 4d or 5d metal HSE06's gap was about 2 eV wider than the measured one, and in 44 magnetic insulators of 3d metals it missed by 0.7 eV on average.", "The remaining notes are on the crystal's structure and ground state.", "The gap in r²SCAN+U may be too narrow, but a U on Mo or W can also open a gap in a crystal that is really a metal.", "r²SCAN+U can choose the wrong magnetic order, or give one to a crystal that really has none.", "A U can give moments to a compound with one d electron that really has none, as it does the metal SrVO₃, and VO₂, whose ions really pair."], "caution": "Some of these results are doubtful; see the notes after them.", "values": {"refractive_index_at_long_wavelengths": 1.94, "electronic_permittivity": 3.76, "refractive_index_at_589_nm": 2.07, "refractive_index_at_589_nm_by_polarisation": {"nearly perpendicular to the ab plane": 1.97, "along b": 2.09, "at 5° from a": 2.18}, "birefringence_at_long_wavelengths": 0.088, "birefringence_at_589_nm": 0.214, "abbe_number": null, "onset_of_direct_absorption_at_1_per_μm_eV": 2.02, "onset_above_band_gap_eV": 0.02, "onset_of_direct_absorption_at_10_per_μm_eV": 3.94, "direct_absorption_at_589_nm_per_μm": 3.3, "efficiency_of_an_ideal_solar_cell_0.5_μm_thick_by_direct_absorption_percent": 7.5}, "structure": {"cell": {"a": 6.065, "b": 10.539, "c": 6.411, "beta": 108.44}, "sites": [["K", "2a", 0, 0, 0], ["K", "4g", 0, 0.3347, 0], ["Sr", "4h", 0, 0.1693, 0.5], ["Mo", "2d", 0, 0.5, 0.5], ["O", "4i", 0.2966, 0, 0.6804], ["O", "8j", 0.2054, 0.3594, 0.692]], "relaxed_in": "r²SCAN+U (U = 2.7 eV on Mo)", "starting_structure": "a calculated one from the Alexandria database"}, "ground_state": {"method": "r²SCAN+U", "program": "dft", "energy_above_hull_meV_per_atom": 37, "magnetic_order": "antiferromagnetic"}, "notes_on_the_results": {"notes": ["Every transition is moved up by 0.47 eV, which makes the least direct gap 2.01 eV, as in HSE06. That is also its band gap, to within 0.02 eV.", "The transition across r²SCAN+U's least direct gap is forbidden or nearly so: its Kane energy 2|p|²/m is under 0.01 eV. No transition at that point up to 3.0 eV higher has a mean Kane energy of 1 eV.", "Some polarisation reaches 1 per μm at 2.01 eV, but from 2.26 to 3.17 eV none does, and only at 3.84 eV do they all. The first polarisation lies along b and the last along b, 0° apart. In between, the strongest absorption falls back to 0.00 per μm, at 2.40 eV.", "Up to 9 eV, the mean ε₂, smoothed by 0.1 eV, has 6 peaks, of which the lowest in energy and the most prominent are 0.40 at 2.1 eV, 3.6 at 4.6 eV, 3.1 at 5.3 eV and 3.8 at 8.7 eV.", "Light of 589 nm lies above the direct gap, so the index there is the real part of a complex one, which we haven't tested and which can change fast with the wavelength. The mean index doesn't rise from 656 nm to 486, where it is 2.03 and 2.02, so it has no Abbe number.", "Sunlight (AM1.5G) offers 14.5 mA/cm² above the band gap of 2.00 eV, of which a film 500 nm thick on a mirror, with no reflection at its front, absorbs 4.9. With only the radiative loss of a perfect absorber with that gap, a film's efficiency would be 7.5%.", "A weaker band lies below the main absorption, and the onset at 1 per μm may be either's.", "HSE06 can hold up moments and open a false gap in a compound of a 4d or 5d metal that is really a metal, as many ruthenates and molybdates are.", "The remaining notes are on the crystal's structure and ground state.", "The lowest calculated mixture of competing phases rests on the fitted energy of Mo, with which that metal's compounds are usually off by 0.1 eV for each of its atoms, and seldom by over 0.3. Alloys and other metal-rich compounds of Mo are left out in r²SCAN+U, and one of them might lower the mixture."]}, "run_times": {"this_property": ["HSE06 single point with band energies, 2 runs (24 atoms, 24 k-points, bands at 7 k-points, spin-polarised): 2.2 to 2.4 min each on 16 vCPUs (Intel Xeon).", "PBEsol+U single point, 2 runs (24 atoms, 12 k-points, spin-polarised): 22 to 26 s each on 4 vCPUs (Intel Xeon).", "PBEsol+U search for the lowest filling of the orbitals (24 atoms, 12 k-points, spin-polarised, light settings): 1.9 min on 4 vCPUs (Intel Xeon).", "r²SCAN+U single point with independent-particle optics (24 atoms, 108 k-points, 207 bands, k·p interpolation between the k-points, spin-polarised): 3.8 min on 16 vCPUs (Intel Xeon).", "r²SCAN+U single point with independent-particle optics (24 atoms, 108 k-points, 1 k-point for the optics, 66 empty bands, spin-polarised): 2.3 min on 16 vCPUs (Intel Xeon).", "Together these used 3.0 vCPU-hours."]}}